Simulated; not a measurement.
{"title": "O₂ breaking its O–O bond, on a free monolayer of MoS₂", "sort": "an etchant's dissociation", "process": "chemical etching, by neutral molecules or atoms in a vacuum, with no ions, light or solvent", "equation": "the surface + O₂(g) → 2 O (each on 1 S)", "notation": "A star marks an atom that is bound to the rest of the solid, a dot a dangling bond, and (g) one molecule or atom in the gas.", "surface": "a free monolayer of MoS₂.", "molecules": ["O₂, oxygen"], "series": [{"series": "A molecule breaks one of its bonds on a bare surface (the surface: a free monolayer of MoS₂)", "what_changes": "the etchant", "here": "O₂"}, {"series": "A molecule breaks one of its bonds on a bare surface (the etchant: O₂)", "what_changes": "the surface and its site", "here": "a free monolayer of MoS₂"}], "method": {"slab": "The sheet has the bulk crystal's lattice, and one atom is held so that it can't drift. For this record DFT relaxed all but the 1 held atoms of the slab's 48 (Mo₁₆S₃₂), in a periodic cell of 12.69 by 12.69 Å at 120° (1.40 nm²) that is 20 Å high. The cell's sides and the held atoms' places were set beforehand, with our DFT code, another plane-wave PAW code.", "dft": "Plane-wave PAW DFT in VASP 6.6.1, with a cutoff of 500 eV, a 2×2 mesh of k-points shifted from Γ by 0.5 and 0.5 of a step, Gaussian smearing of 0.01 eV and a dipole correction. Each gas is one molecule in a box, at the same cutoff. The PAW datasets are VASP's Mo_sv_GW, O_GW_new and S_h, whose projectors are applied in real space on slabs. Structures were converged on r²SCAN+rVV10's own forces, to 0.03 eV/Å unless a doubt says otherwise, by our optimiser, in which a learned potential only chooses the next point. Each energy is then a single point from a fresh start, with its total moment held at a whole number. Where a closed shell on a slab had orbitals that polarise easily, or a narrow gap, a start with opposed moments was tried too, and a triplet if that won, if the gap was narrow or, in r²SCAN+rVV10, if one atom had filled and empty levels close together. A molecule with a small gap was tried at other total moments. Other methods began from r²SCAN+rVV10's moments, and on a slab kept an open shell's total. The lowest state is given, and that search can miss a lower one. The values in HSE06-D3(BJ), rev-vdW-DF2 and RPBE are such single points on r²SCAN+rVV10's structures, and not those methods' own minima or saddles. RPBE has no dispersion term, so can put a state that dispersion binds, as it does a large adsorbed molecule, far too high. Short launches in RPBE start each run, seed its spins, and print the charges of r²SCAN+rVV10's orbitals, which they then hold still. Their energies and forces, of which VASP can warn, aren't used. HSE06's exact exchange is on VASP's coarser grid (PRECFOCK = Fast), which by an estimate puts about 1% of such cases off by 0.02 to 0.05 eV, or over 10% of a small value.", "search": "Paths were searched with the potential PET-MAD (PET-MAD-S 1.6, learned from r²SCAN without spin), with D3(BJ) added. From 2 choices of reacting atoms it relaxed 96 poses with the bonds half made, tried to climb from 10 of them to saddles, and drove the bonds from 10 other starts, and found 6 paths, repeats included. The choices were of these sorts: with only O drawn to S; with O drawn to S and O to S. 4 of the lowest paths were then tried in DFT. The record gives one that runs downhill from the gas if there is one, and otherwise the lowest, preferring those without side reactions. Each saddle has a negative curvature in DFT, and was followed down on both sides. A lower path, or another reaction altogether, may exist. Any barrier between the gas and the path's start wasn't searched for in DFT. Beside those counts, a second search from 29 new starts, with another learned potential, offered DFT two further paths. The path that is given came from it. The lowest product was sought from poses of the whole gas, and then by 175 relaxations in another learned potential, with the fragments set down at random sites or as in like cases' products. DFT relaxed 2 of the forms that those searches gave. The times that are listed leave out those searches' runs on the potentials.", "zero_point_terms": "They are harmonic, from the vibrations of 9 atoms at and around the reacting bonds, with all the others held. DFT's are from central differences of 0.03 Å, which soften the turning of an X–H, so that a free H₂'s or HF's reads up to about 200i cm⁻¹. "}, "known_errors": ["This sort of step hasn't been checked against measurements. Where 17 saddles from the same search were set against experiments, mostly for small molecules on silicon and metals, r²SCAN+rVV10's energy from the gas was off by 0.38 eV on average (70% of their mean size), and too low in 16. These checks, and any counts of repeated searches, are from calculations in our DFT code, another code. The quickest 26 of 28 steps that were searched afresh in both codes had the same sort of outcome, though in one a search found only a part of the path. Their r²SCAN+rVV10 barriers and other energies differed by a mean 0.018 eV (under 2%), and by at most 0.05 eV but for two reaction energies (0.13 and 0.28 eV), whose searches probably found different products. The other 2 weren't compared.", "In a random 44 steps with a whole barrier, a harder search from another seed moved that by a mean 0.04 eV (3%), and lowered no highest saddle by over 0.05 eV, but in two it found only a barrier 0.3 or 0.5 eV (5 or 48%) higher. Of eight with a partial or stray path, it lowered one by 1.05 eV (75% of those barriers' mean). Of 11 with no barrier, it gave a saddle in one. ", "Energies are electronic ones, extrapolated to no smearing, with no zero-point, thermal or entropy terms and no spin–orbit coupling. They hold for this slab and coverage, and the slab's size wasn't varied for this case.", "The usual search tries only some starts, at nearby pairs of sites, so for a dissociation it can miss a much easier route, such as an attack from another side or by a farther atom."], "doubts": ["Some of these results are doubtful; see the notes after them."], "reacting_bonds": {"mechanism_searched": "One O–O bond parts. The halves were drawn towards open atoms of the surface, but are free to end anywhere, or to part further.", "site_and_mechanism": "with O drawn to S and O to S", "bonds_to_break": ["O49–O50"], "pairs_that_the_search_drew_together": ["S33–O49", "S34–O50"]}, "outcome": "One saddle was found on the path.", "values": [{"quantity": "barrier", "definition": "The energy of the saddle less that of the path's start.", "eV": {"r²SCAN+rVV10": 2.62, "HSE06-D3(BJ)": 2.92, "rev-vdW-DF2": 2.25, "RPBE": 2.82}, "agreement": "The slab's 3 methods with dispersion span 0.67 eV, or 26% of r²SCAN+rVV10's value.", "zero_point_term_to_add_eV": {"r²SCAN+rVV10": 0.01}}, {"quantity": "saddle's energy from the gas", "definition": "The energy of the saddle less that of the reactants apart. It's negative where the saddle lies below the gas's level.", "eV": {"r²SCAN+rVV10": 2.52, "HSE06-D3(BJ)": 2.81, "rev-vdW-DF2": 2.16, "RPBE": 2.86}, "agreement": "The slab's 3 methods with dispersion agree on the sign, and span 0.65 eV, or 26% of r²SCAN+rVV10's value. RPBE, without dispersion, has the same sign as r²SCAN+rVV10.", "zero_point_term_to_add_eV": {"r²SCAN+rVV10": 0.02}}, {"quantity": "reverse barrier", "definition": "The energy of the saddle less that of the path's end.", "eV": {"r²SCAN+rVV10": 3.61, "HSE06-D3(BJ)": 3.77, "rev-vdW-DF2": 3.22, "RPBE": 3.39}, "agreement": "The slab's 3 methods with dispersion span 0.55 eV, or 15% of r²SCAN+rVV10's value.", "zero_point_term_to_add_eV": {"r²SCAN+rVV10": -0.08}}, {"quantity": "largest rise", "definition": "Each method's own largest rise from one state to a later one, between the reactants and the products, among the states that it calculated. In r²SCAN+rVV10 it's from the path's start to the saddle.", "eV": {"r²SCAN+rVV10": 2.62, "HSE06-D3(BJ)": 2.92, "rev-vdW-DF2": 2.25, "RPBE": 2.86}, "agreement": "The slab's 3 methods with dispersion span 0.67 eV, or 26% of r²SCAN+rVV10's value.", "zero_point_term_to_add_eV": {"r²SCAN+rVV10": 0.01}}, {"quantity": "adsorption energy", "definition": "The energy of the path's start less that of the reactants apart. It's negative where the gas binds, before it reacts. Only places near the reacting sites were searched.", "eV": {"r²SCAN+rVV10": -0.1, "HSE06-D3(BJ)": -0.11, "rev-vdW-DF2": -0.1, "RPBE": 0.04}, "agreement": "The slab's 3 methods with dispersion agree on the sign, and span 0.01 eV. RPBE, without dispersion, has the opposite sign to r²SCAN+rVV10.", "zero_point_term_to_add_eV": {"r²SCAN+rVV10": 0.01}}, {"quantity": "reaction energy", "definition": "The energy of the path's end less that of the reactants apart. It's negative where the step releases energy. The product is the minimum in which this path ends, and may not be the lowest.", "eV": {"r²SCAN+rVV10": -1.09, "HSE06-D3(BJ)": -0.96, "rev-vdW-DF2": -1.06, "RPBE": -0.53}, "agreement": "The slab's 3 methods with dispersion agree on the sign, and span 0.13 eV, or 12% of r²SCAN+rVV10's value. RPBE, without dispersion, has the same sign as r²SCAN+rVV10.", "zero_point_term_to_add_eV": {"r²SCAN+rVV10": 0.1}}], "rate_constants": {"about": "log₁₀ of rates in s⁻¹ over one saddle at one site, by harmonic transition-state theory. Each takes its method's energies, and r²SCAN+rVV10's quantum vibrations of the atoms that the zero-point terms cover, with those under 50 cm⁻¹ raised to that. The spread is that of the methods with dispersion. It isn't the whole error, since tunnelling, other paths, anharmonic motion and the other atoms' entropy are left out. None is given where a barrier is too low for the theory, or from a molecule that the method binds by under 3kT. They haven't been checked against measurements, and aren't rates of growth or etching.", "tables": [{"of": "From the gas over the saddle. It's for a free site and an ideal gas at 1 Torr, and holds while adsorbed molecules mostly desorb again. None is given where they would mostly fill the site.", "rates": [{"celsius": 25, "log10_per_second": {"r²SCAN+rVV10": -41.0, "HSE06-D3(BJ)": -45.9, "rev-vdW-DF2": -34.8, "RPBE": -46.7}, "spread_in_decades": 11.1}, {"celsius": 250, "log10_per_second": {"r²SCAN+rVV10": -22.5, "HSE06-D3(BJ)": -25.3, "rev-vdW-DF2": -19.0, "RPBE": -25.7}, "spread_in_decades": 6.3}, {"celsius": 600, "log10_per_second": {"r²SCAN+rVV10": -12.5, "HSE06-D3(BJ)": -14.2, "rev-vdW-DF2": -10.4, "RPBE": -14.5}, "spread_in_decades": 3.8}]}, {"of": "From the path's start over the saddle. The molecule can desorb instead, so this doesn't rank gases by how readily they react.", "rates": [{"celsius": 25, "log10_per_second": {"r²SCAN+rVV10": -34.0, "HSE06-D3(BJ)": -39.1, "rev-vdW-DF2": -27.8, "RPBE": null}, "spread_in_decades": 11.3}]}, {"of": "Backwards from the path's end over the saddle.", "rates": [{"celsius": 25, "log10_per_second": {"r²SCAN+rVV10": -47.1, "HSE06-D3(BJ)": -49.8, "rev-vdW-DF2": -40.5, "RPBE": -43.4}, "spread_in_decades": 9.3}, {"celsius": 250, "log10_per_second": {"r²SCAN+rVV10": -21.2, "HSE06-D3(BJ)": -22.8, "rev-vdW-DF2": -17.5, "RPBE": -19.1}, "spread_in_decades": 5.3}, {"celsius": 600, "log10_per_second": {"r²SCAN+rVV10": -7.4, "HSE06-D3(BJ)": -8.4, "rev-vdW-DF2": -5.2, "RPBE": -6.2}, "spread_in_decades": 3.2}]}]}, "notes": ["A separate search over sites and conformers found no product of this equation alone that lies more than 0.05 eV below this path's."], "states": {"about": "All of these are r²SCAN+rVV10's, unless a key names another method. An atom's number is its place in the cell, and a bonded neighbour is any atom within about 1.3 times the sum of the covalent radii, which at a saddle can be a mere contact. Energies count from the surface before the step, with any arriving gas far away. An imaginary wavenumber is from DFT's curvature along a direction that the optimiser's model gave, so its size is roughly a lower limit. Stiff vibrations are the harmonic ones above 1300 cm⁻¹, of the atoms around the reacting bonds alone. An atom's moment is that within its Voronoi cell. A slab's gap and edges are those of the whole thin slab at its k-points, surface states and underside included, so they aren't the material's own. Those points omit Γ, so they can overstate even the slab's gap, and serve only to compare states. Where a molecule has no bound empty level, its LUMO is a state of its box. The dipole is the whole cell's, and is positive where its positive end is on top. Bader's charges are from VASP's smooth valence density, in basins that critic2 found, and in tests lay up to 0.23 e from those of our DFT code (about 6% of Si's, and 10% of H's). ", "in_order": [{"state": "the surface before the step", "is": "a minimum", "bonded_neighbours_Å": {"S33": "Mo20 2.40, Mo21 2.40, Mo17 2.40", "S34": "Mo22 2.40, Mo18 2.40, Mo17 2.40"}, "bader_charges_e": {"S33": -0.65, "S34": -0.65}, "gap_eV": {"r²SCAN+rVV10": 1.85, "HSE06-D3(BJ)": 2.28}, "band_edges_from_the_vacuum_eV": {"r²SCAN+rVV10": {"highest_filled": -6.19, "lowest_empty": -4.34}, "HSE06-D3(BJ)": {"highest_filled": -6.44, "lowest_empty": -4.15}}, "dipole_e_Å": 0.0}, {"state": "the arriving gas", "is": "a molecule of O₂", "lengths_Å": {"O49–O50": 1.21}, "stiff_vibrations_per_cm": [1638], "bonded_neighbours_Å": {"O49": "O50 1.21", "O50": "O49 1.21"}, "bader_charges_e": {"O49": 0.0, "O50": 0.0}, "moments_muB": {"molecule": 2.0, "O49": 1.0, "O50": 1.0}, "homo_lumo_gap_eV": {"r²SCAN+rVV10": 3.45, "HSE06-D3(BJ)": 5.28}}, {"state": "the path's start", "is": "a minimum", "energy_eV": -0.1, "lengths_Å": {"O49–O50": 1.21, "S33–O49": 4.27, "S34–O50": 3.58}, "stiff_vibrations_per_cm": [1628], "bonded_neighbours_Å": {"S33": "Mo17 2.40, Mo20 2.40, Mo21 2.40", "S34": "Mo22 2.40, Mo17 2.40, Mo18 2.40", "O49": "O50 1.21", "O50": "O49 1.21"}, "bader_charges_e": {"S33": -0.65, "S34": -0.65, "O49": 0.0, "O50": -0.01, "sum over the atoms from the gas": -0.01}, "moments_muB": {"cell": 2.0, "O49": 1.0, "O50": 1.0}, "gap_eV": {"r²SCAN+rVV10": 1.85, "HSE06-D3(BJ)": 2.28}, "dipole_e_Å": 0.01}, {"state": "the saddle", "is": "a saddle", "energy_eV": 2.52, "lengths_Å": {"O49–O50": 1.65, "S33–O49": 1.99, "S34–O50": 1.56}, "imaginary_wavenumber_per_cm": 628, "bonded_neighbours_Å": {"S33": "O49 1.99, Mo21 2.41, Mo17 2.41, Mo20 2.46", "S34": "O50 1.56, Mo17 2.35, Mo18 2.35, Mo22 2.35", "O49": "S33 1.99", "O50": "S34 1.56"}, "bader_charges_e": {"S33": -0.37, "S34": 0.28, "O49": -0.45, "O50": -0.77, "sum over the atoms from the gas": -1.22}, "gap_eV": {"r²SCAN+rVV10": 1.39, "HSE06-D3(BJ)": 1.94}, "dipole_e_Å": -0.33}, {"state": "the path's end", "is": "a minimum", "energy_eV": -1.09, "lengths_Å": {"O49–O50": 3.26, "S33–O49": 1.47, "S34–O50": 1.47}, "bonded_neighbours_Å": {"S33": "O49 1.47, Mo20 2.37, Mo21 2.38, Mo17 2.38", "S34": "O50 1.47, Mo18 2.37, Mo22 2.38, Mo17 2.38", "O49": "S33 1.47", "O50": "S34 1.47"}, "bader_charges_e": {"S33": 0.51, "S34": 0.51, "O49": -1.14, "O50": -1.14, "sum over the atoms from the gas": -2.29}, "gap_eV": {"r²SCAN+rVV10": 1.84, "HSE06-D3(BJ)": 2.2}, "dipole_e_Å": -0.41}]}, "structures": {"about": "Positions in Å of the reacting groups and the atoms that hold them, with the vacuum along +z. The minima and saddles are r²SCAN+rVV10's. The slab is periodic in its plane, so two bonded atoms may be printed a cell apart.", "the path's start": "Mo17 0.00 1.83 7.56; Mo18 -1.59 4.58 7.55; Mo20 1.59 -0.92 7.56; Mo21 3.17 1.83 7.56; Mo22 1.59 4.58 7.55; S33 1.59 0.92 9.11; S34 0.00 3.66 9.11; O49 -0.78 2.18 12.43; O50 -1.74 2.86 12.14", "the saddle": "Mo17 -0.02 1.80 7.54; Mo18 -1.65 4.62 7.58; Mo20 1.59 -0.91 7.55; Mo21 3.15 1.84 7.58; Mo22 1.61 4.62 7.56; S33 1.55 0.96 9.16; S34 -0.01 3.66 8.97; O49 0.98 2.19 10.61; O50 0.03 3.53 10.52", "the path's end": "Mo17 -0.04 1.83 7.52; Mo18 -1.63 4.61 7.52; Mo20 1.58 -0.94 7.52; Mo21 3.19 1.86 7.53; Mo22 1.60 4.61 7.53; S33 1.58 0.91 9.00; S34 -0.02 3.69 9.00; O49 1.58 0.88 10.47; O50 -0.05 3.70 10.47"}, "notes_on_the_results": {"doubts": ["A lower electronic state turned up at the path's start, and was relaxed there. The path itself was followed in a higher one.", "The total spin changes between the path's start and the saddle. The crossing between the spin states wasn't calculated, and may lie higher or slow the step."]}, "run_times": ["search for the step's paths with the learned potential PET-MAD and D3(BJ) (50 atoms): 316 s on 16 vCPUs (AMD EPYC).", "starts for a second search with the learned potential PET-MAD and D3(BJ) (50 atoms): 128 s on 8 vCPUs (AMD EPYC).", "searches for saddles and their ends with a learned potential, and not DFT (50 atoms): 102 s on one shared H100.", "single points on a second search's paths with the learned potential PET-MAD and D3(BJ) (50 atoms): 38 s on 4 vCPUs (AMD EPYC).", "r²SCAN+rVV10 relaxation in VASP, with the learned potential PET-MAD choosing the steps, 8 runs (48 to 50 atoms): 441 to 4,228 s each on 32 vCPUs (AMD EPYC, Intel Xeon).", "r²SCAN+rVV10 single point in VASP, after a rough start in RPBE, 14 runs (48 to 50 atoms): 803 to 5,092 s each on 32 vCPUs (AMD EPYC, Intel Xeon).", "r²SCAN+rVV10 relaxation of a molecule in VASP, with the learned potential PET-MAD choosing the steps (2 atoms): 359 s on 8 vCPUs (AMD EPYC).", "r²SCAN+rVV10 single point of a molecule in VASP, after a rough start in RPBE (2 atoms): 502 s on 8 vCPUs (AMD EPYC).", "r²SCAN+rVV10 search for saddles and their ends in VASP, with the learned potential PET-MAD choosing the steps, 2 runs (50 atoms): 24,871 to 50,026 s each on 32 vCPUs (AMD EPYC).", "rev-vdW-DF2 single point of a molecule in VASP, after a rough start in RPBE (2 atoms): 573 s on 8 vCPUs (AMD EPYC).", "RPBE single point of a molecule in VASP, after a rough start in RPBE (2 atoms): 267 s on 8 vCPUs (AMD EPYC).", "HSE06-D3(BJ) single point of a molecule in VASP, after a rough start in RPBE (2 atoms): 186 s on 8 vCPUs (AMD EPYC).", "rev-vdW-DF2 single point in VASP, after a rough start in RPBE, 3 runs (48 to 50 atoms): 891 to 942 s each on 16 vCPUs (AMD EPYC, Intel Xeon).", "RPBE single point in VASP, after a rough start in RPBE, 3 runs (48 to 50 atoms): 573 to 773 s each on 16 vCPUs (AMD EPYC, Intel Xeon).", "HSE06-D3(BJ) single point in VASP, after a rough start in RPBE, 4 runs (48 to 50 atoms): 2,494 to 6,625 s each on 32 vCPUs (AMD EPYC, Intel Xeon).", "rev-vdW-DF2 single point in VASP, after a rough start in RPBE (50 atoms): 798 s on 32 vCPUs (AMD EPYC).", "RPBE single point in VASP, after a rough start in RPBE (50 atoms): 257 s on 32 vCPUs (AMD EPYC).", "r²SCAN+rVV10 force constants by finite differences in VASP, 4 runs (48 to 50 atoms): 4,187 to 9,983 s each on 32 vCPUs (AMD EPYC, Intel Xeon).", "r²SCAN+rVV10 force constants by finite differences in VASP (2 atoms): 1,405 s on 8 vCPUs (AMD EPYC)."]}